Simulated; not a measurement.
{"formula": "RbYTe2", "space_group": "P6_3/mmc", "property": "Seebeck coefficient against doping and temperature", "of": {"carriers": "holes"}, "method": {"name": "Boltzmann equation at a constant relaxation time, on r²SCAN's bands with spin–orbit coupling and without rVV10", "program": "The DFT code and BoltzTraP2 26.3.1", "known_error": "In our only tests with gaps over 1 eV in r²SCAN, on three oxides and TiCoSb, whose gaps reach 2.2 eV, it fell short of all 14 measured coefficients, typically by a third. Our checks add no k-points between the lines that a note describes, so a value can occasionally be off by several times what they show, above all where many bands cross near an edge, as in a supercell."}, "notes": ["Each mass is that of one parabolic band with as many holes and the same conductivity or Seebeck coefficient.", "While one sign of carrier conducts, the coefficient depends on how the relaxation time changes with energy, and not on its length. The second set of values has scattering in proportion to the density of states, which in doped crystals missed measurements by more, nearly always falling short, and sometimes had the wrong sign.", "The highest power factor is sought among the dopings of 10¹⁷ to 10²¹ per cm³ that give the coefficient the carriers' own sign, and leave the Fermi level within 0.5 eV of the gap.", "Doping only moves the Fermi level in the static crystal's bands, which is crude at 10²¹ per cm³. Phonon drag and polarons are left out, and whether the crystal can be so doped or so heated isn't calculated.", "The remaining notes are on the crystal's structure and ground state.", "The gap in r²SCAN+rVV10 is typically 20 to 30% too narrow, by our tests.", "With spin–orbit coupling a gap in r²SCAN+rVV10 is usually too narrow, so it needn't be nearer the real one than the gap without."], "caution": "Some of these results are doubtful; see the notes after them.", "values": {"net_doping_per_cm3": [1e+18, 1e+19, 1e+20, 1e+21], "seebeck_coefficient_microvolt_per_K": {"300 K": [462, 266, 87, 28], "600 K": [536, 339, 150, 54], "900 K": [588, 391, 201, 79]}, "seebeck_coefficient_with_scattering_by_density_of_states_microvolt_per_K": {"300 K": [426, 233, 65, 0], "600 K": [500, 302, 112, 1], "900 K": [541, 343, 148, 11]}, "seebeck_coefficient_by_axis_microvolt_per_K": {"a": {"300 K": [463, 267, 87, 24], "600 K": [535, 337, 148, 49], "900 K": [584, 387, 196, 74]}, "c": {"300 K": [null, null, null, 60], "600 K": [null, null, 355, null], "900 K": [769, 579, 378, null]}}, "conductivity_over_relaxation_time_1e18_per_ohm_m_s": {"300 K": [0.064, 0.63, 5.4, 25], "600 K": [0.052, 0.52, 4.6, 25], "900 K": [0.043, 0.43, 3.9, 24]}, "conductivity_over_relaxation_time_by_axis_1e18_per_ohm_m_s": {"a": {"300 K": [0.095, 0.94, 8.0, 34], "600 K": [0.078, 0.77, 6.8, 33], "900 K": [0.064, 0.63, 5.8, 33]}, "c": {"300 K": [null, null, null, 8.5], "600 K": [null, null, 0.16, null], "900 K": [0.0027, 0.027, 0.32, null]}}, "undoped_seebeck_coefficient_microvolt_per_K": {"600 K": null, "900 K": null}, "undoped_seebeck_coefficient_with_scattering_by_density_of_states_microvolt_per_K": {"600 K": 490, "900 K": 308}, "undoped_seebeck_coefficient_by_axis_microvolt_per_K": {"a": {"600 K": 171, "900 K": 26}, "c": {"600 K": null, "900 K": null}}, "undoped_conductivity_over_relaxation_time_1e18_per_ohm_m_s": {"600 K": 1e-05, "900 K": 0.0017}, "undoped_conductivity_over_relaxation_time_by_axis_1e18_per_ohm_m_s": {"a": {"600 K": 1.4e-05, "900 K": 0.0022}, "c": {"600 K": null, "900 K": null}}, "undoped_carriers_of_each_sign_per_cm3": {"600 K": 100000000000000.0, "900 K": 1.8e+16}, "fermi_level_below_the_valence_band_top_eV": {"300 K": [-0.08, -0.01, 0.08, 0.37], "600 K": [-0.21, -0.09, 0.06, 0.35], "900 K": [-0.37, -0.19, 0.01, 0.33]}, "conductivity_mass_in_electron_masses": {"300 K": [0.44, 0.45, 0.53, 1.1], "600 K": [0.54, 0.54, 0.61, 1.1], "900 K": [0.65, 0.65, 0.71, 1.2]}, "seebeck_mass_in_electron_masses": {"300 K": [0.79, 0.78, 0.66, 0.92], "600 K": [0.7, 0.69, 0.66, 0.92], "900 K": [0.7, 0.7, 0.7, 0.92]}, "highest_power_factor_over_relaxation_time_1e10_W_per_m_K2_s": {"300 K": 5.7, "600 K": 11, "900 K": 17}, "doping_at_that_power_factor_per_cm3": {"300 K": 3e+19, "600 K": 8e+19, "900 K": 2e+20}, "seebeck_coefficient_at_that_power_factor_microvolt_per_K": {"300 K": 169, "600 K": 171, "900 K": 160}, "gap_of_these_bands_eV": 1.41}, "structure": {"cell": {"a": 4.48, "c": 16.929}, "sites": [["Rb", "2c", "1/3", "2/3", 0.25], ["Y", "2a", 0, 0, 0], ["Te", "4f", "1/3", "2/3", 0.6009]], "relaxed_in": "r²SCAN+rVV10", "starting_structure": "a calculated one from the Materials Project"}, "ground_state": {"method": "r²SCAN+rVV10", "program": "dft", "energy_above_hull_meV_per_atom": 0, "magnetic_order": "none"}, "notes_on_the_results": {"notes": ["The bands have a gap of 1.41 eV, against a gap of 1.69 eV without spin–orbit coupling.", "The sums count the calculated bands' states within 1.2 eV of the band edges, with BoltzTraP2's limit on the Fermi function's argument (fd._FD_XMAX) set to 60. For the second set, our script finds the mean squared velocity at each energy in bins of 0.005 meV, on up to eight randomly shifted k-meshes.", "BoltzTraP2 interpolated the bands from 125 k-points that symmetry leaves distinct, and misses further points near the edges by about 3 meV. The crystal's lattice planes lie up to 16.9 Å apart, so each k-point near a band edge was put on a line of 12 across the zone, at right angles to those planes. As a check, the sums were repeated with lines of half as many, and with a Fourier series that is smoother from one line to the next, each time with other random shifts. That changes the given tables of Seebeck coefficients and conductivities by 5% or less, with a coefficient's size taken as at least 86 μV/K and at most 500. Any that it changes by over 5%, or doesn't give, is null, as is an axis's coefficient wherever its conductivity is. So is any mass or power factor that rests on one, or itself changes by over 10%, or whose best doping isn't settled.", "The undoped values hang on the gap, and the coefficient above all on the assumption that electrons and holes have the same relaxation time. At 600 and 900 K they hold only for a perfect crystal, since a real one's defects can outnumber so few carriers. At 300 K so few carriers cross the gap that they aren't given.", "The values without an axis are for grains of all orientations side by side. It can conduct under 5% as well along c as it does at best, so the coefficient there is of little use, and a few carriers of the other sign can set it."]}, "run_times": {"this_property": ["r²SCAN single point, 2 runs (8 atoms): 7 s (50 k-points) and 9 s (243 k-points) on 4 vCPUs (Intel Xeon).", "r²SCAN single point with band energies, 3 runs (8 atoms, 50 k-points): from 6 s (bands at 10 k-points) to 11 s (bands at 28 k-points) on 4 vCPUs (Intel Xeon), summing to 25 s.", "r²SCAN+SOC single point with band energies, 2 runs (8 atoms, 50 k-points): 13 s (bands at 24 k-points) and 26 s (bands at 78 k-points) on 16 vCPUs (Intel Xeon).", "r²SCAN+SOC single point with band energies (8 atoms, 50 k-points, bands at 69 k-points): 70 s on 4 vCPUs (Intel Xeon).", "BoltzTraP2, band interpolation and Boltzmann transport, 3 runs (8 atoms, 11 bands): from 14 s (74 irreducible k-points) to 19 s (125 irreducible k-points) on 4 vCPUs (Intel Xeon), summing to 48 s.", "Together these used 21 vCPU-minutes."]}}